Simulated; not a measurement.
{"formula": "CuGaSeS", "space_group": "I2_12_12_1", "property": "point defect", "of": {"defect": "Cu on Ga's site"}, "method": {"name": "r²SCAN supercell at one k-point, searched from several starting structures in PBEsol, corrected for its size, and set against HSE06's band edges", "program": "VASP 6.6.1, with our DFT code for the band edges and the permittivity, and pydefect 0.10.1 for the correction", "known_error": "This sort of defect wasn't checked systematically, but donors' levels deeper than 0.1 eV were 0.4 eV from measured ones on average, and anion vacancies' 0.6 eV; formation energies were 0.5 eV off for Schottky and Frenkel pairs, nearly all in halides, and a like calculation of neutral oxygen vacancies was 0.8 eV off."}, "notes": ["Charges from +2 to −4 were calculated, in a supercell of 48 atoms whose images lie 10.2 Å apart. There, at one mean-value k-point, away from Γ, VASP relaxed 23 defect structures with PBEsol, and then, with r²SCAN, the best at each charge that the defect held. A relaxation stops, often at its first step in the second functional, once it is predicted to gain under 4 meV more in the first or 8 meV in the second, and that gain is counted. One that runs out of steps may have up to 50 meV left. The size correction (after Kumagai and Oba) uses a static permittivity of 10.4 to 11.2 by axis.", "Where Cu has a partly filled d or f shell, its levels are less sure, since r²SCAN misplaces such a shell.", "Each charge's spin was chosen at a k-point that splits degenerate levels, and in PBEsol unless another came close there, so a higher one may be the true one. Only the nearest neighbours are listed, so longer bonds may be left out.", "The remaining notes are on the crystal's structure and ground state.", "r²SCAN puts Cu's and Ag's filled d levels too high, so such a compound's gap is typically 0.6 to 1.1 eV too narrow, and can close."], "caution": "Some of these results are doubtful; see the notes after them.", "structure": {"cell": {"a": 5.437, "b": 5.477, "c": 10.821}, "sites": [["Cu", "4c", 0, 0.25, 0.1101], ["Ga", "4c", 0, 0.25, 0.6216], ["Se", "4a", 0.7593, 0, 0.25], ["S", "4b", 0.25, 0.9949, 0]], "relaxed_in": "r²SCAN", "starting_structure": "a calculated one from the Materials Project"}, "values": {"host_band_gap_eV": 1.74, "stable_charges": [0, -2], "further_charges_may_be_stable": true, "transition_levels": [{"charges": "0/-2", "above_valence_band_eV": null, "below_conduction_band_eV": null}], "formation_energy_with_fermi_level_at_valence_band_top_eV": {"0": null, "-2": 2.21}, "formation_energy_with_fermi_level_in_mid_gap_eV": null, "growth_for_these_energies": {"favours_the_defect": "most", "chemical_potentials_from_elements_at_0_K_eV": {"Cu": 0.0, "Ga": -1.34}, "in_equilibrium_with": ["the phases into which the crystal would decompose, in its place", "solid CuGaSe₂ from the Materials Project", "solid Cu₂GaSe₃ from OQMD"]}, "opposite_growth": {"chemical_potentials_from_elements_at_0_K_eV": {"Cu": 0.0, "Ga": -0.47}, "in_equilibrium_with": ["the phases into which the crystal would decompose, in its place", "solid CuGaSe₂ from the Materials Project", "solid GaSe from the Materials Project"], "adds_to_formation_energy_eV": 0.87}, "unpaired_electrons": {"0": 2, "-2": 0}}, "ground_state": {"method": "r²SCAN", "program": "our DFT code", "energy_above_hull_meV_per_atom": 8, "magnetic_order": "none"}, "notes_on_the_results": {"notes": ["Aligned by the mean electrostatic potential, HSE06's valence-band top lies 0.64 eV below r²SCAN's, and its conduction-band bottom 0.19 eV above r²SCAN's, whose gap is 0.91 eV with the supercell's settings. Unless it is said below, a deep level stays put while those edges move, so its depth changes by that edge's shift.", "At a charge of 0 the hole has a wide orbital made of the band's own states, so that hole's energy is counted from the valence-band top, and moves with it from r²SCAN to HSE06. It isn't clear whether one of its orbitals shifts with a band edge from r²SCAN to HSE06, which leaves its acceptor level (between 0.20 and 0.75 eV above the valence-band top) and its formation energy unsettled.", "At a charge of −2, it has 2 S at 2.27 Å and 2 Se at 2.42 Å, where Ga had 2 S at 2.32 Å and 2 Se at 2.41 Å. At a charge of 0, with two unpaired electrons, it has 2 S at 2.28 Å and 2 Se at 2.40 Å, where Ga had 2 S at 2.32 Å and 2 Se at 2.41 Å.", "These energies put the crystal 8 meV per atom above its competing phases of other formulas, which is within the functional's error, so it is taken as level with them, which narrows the chemical potentials' range or fixes them.", "At a charge of 0 the defect can capture an electron from the conduction-band bottom, which frees 0.90 eV. Its luminescence isn't settled, since its level (0/−1) turns on whether one of its orbitals moves with a band edge, which is in doubt, so these numbers are only for information. The atoms then move, by 0.8 amu^½ Å in mass-weighted distance, and give 0.06 eV to phonons, so the emission peaks at 0.84 eV. Of that relaxation, 0.04 eV is the correction for the cell's size, mostly for the ions' polarisation beyond it. The motion and its forces are only those within the cell. They relax too little within the cell for the phonons' energy to be told from noise, but by a classical estimate the band is 0.13 eV wide at half its height at 300 K. As it came, that energy is 24 meV, for a Huang–Rhys factor of 2.6, which is only for information. The two states' parabolas cross 2.8 eV up, which is the classical barrier to capture without light. Any error in HSE06's gap passes into these energies. This capture is at the level (0/−1), 0.84 eV above the valence-band top and 0.90 eV below the conduction-band bottom. That isn't among the levels above, since the state at a charge of −1 misses being stable by 0.09 eV where it comes nearest. In that state, with one unpaired electron, it has 2 S at 2.25 to 2.28 Å and 2 Se at 2.42 Å, where Ga had 2 S at 2.32 Å and 2 Se at 2.41 Å.", "These numbers aren't settled, and are only for information. With the Fermi level at the valence-band top, the formation energy came out at 0.86 eV at a charge of +1, 0.71 eV at 0 and 1.55 eV at −1. Counted from the valence-band top, the runs put the level (0/−2) at 0.75 eV. In mid-gap the formation energy came out at 0.47 eV.", "With the Fermi level at the valence-band top, the formation energy is 2.07 eV at a charge of +2. By these runs that charge is never stable, and in a larger cell the defect may not keep it.", "With the Fermi level less than 0.63 eV below the conduction-band bottom its energy is below zero, so it would form until it had pushed the Fermi level back."]}, "run_times": {"this_property": ["Our DFT code, r²SCAN single point (8 atoms, 72 k-points): 7 s on 4 vCPUs (Intel Xeon 6975P-C).", "Our DFT code, HSE06 single point with band energies (8 atoms, 5×5×5 k-mesh, bands at 1 k-point): 80 s on 16 vCPUs (AMD EPYC).", "Our DFT code, r²SCAN single point with band energies (8 atoms, 128 k-points, bands at 4 k-points): 19 s on 4 vCPUs (AMD EPYC).", "Our DFT code, r²SCAN DFPT Γ-point phonons, permittivity and Born charges with their ground state (8 atoms, 128 k-points, 10×10×10 k-mesh for the density and further k-points of its own for the field's response): 81 s on 16 vCPUs (AMD EPYC).", "pydefect, finite-size charge corrections, 27 runs: 2 to 3 s each on 4 vCPUs, summing to 65 s.", "Its runs, timed or not, include those on the perfect crystal, and any on an element, but not those behind its hull of competing phases."]}}